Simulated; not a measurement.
{"formula": "Hf2Co5ZnB2", "space_group": "P4/mbm", "property": "Bader charges", "method": {"name": "r²SCAN, with Bader's analysis of the density", "program": "our DFT code", "known_error": "In our tests on over 100 crystals, our DFT code's and VASP's mean charges of an element differed by 0.01 e in the median, and by about 0.3 e at most, in perchlorates, where our DFT code's match a calculation with all the electrons."}, "notes": ["Sites are numbered by element in the order of the structure's list, and are given only where an element's atoms differ by 0.05 e or more.", "A Bader charge is not an oxidation state: in a salt it's usually smaller, and in an alloy it also counts how the atoms share the space.", "Our own script averages the atoms' charges, and gives any maximum of the density on a bond between two like atoms of a non-metal or metalloid to those atoms.", "Electrons between the atoms, as in an electride, count as an atom's unless the density has a maximum there.", "The values leave out spin–orbit coupling."], "caution": "The crystal's structure or ground state is in some doubt; see the notes after the results.", "structure": {"cell": {"a": 8.634, "c": 3.023}, "sites": [["Hf", "4g", 0.1772, 0.6772, 0], ["Co", "2c", 0, 0.5, 0.5], ["Co", "8j", 0.0684, 0.224, 0.5], ["Zn", "2a", 0, 0, 0], ["B", "4g", 0.3812, 0.8812, 0]], "relaxed_in": "r²SCAN", "starting_structure": "a calculated one from the Alexandria database"}, "values": {"mean_charges_e": {"Hf": 1.66, "Co": -0.42, "Zn": 0.03, "B": -0.63}, "charges_of_unlike_sites_e": {"Co1": -0.37, "Co2": -0.43}, "mean_basin_volumes_Å3": {"Hf": 11.9, "Co": 12.0, "Zn": 12.4, "B": 8.2}}, "ground_state": {"method": "r²SCAN", "program": "our DFT code", "energy_above_hull_meV_per_atom": 0, "magnetic_order": "antiferromagnetic"}, "notes_on_the_results": {"notes": ["The remaining notes are on the crystal's structure and ground state.", "DFT often gives a metal weak moments that the real one lacks, so this one's may not be real."]}, "run_times": {"this_property": ["Our DFT code, r²SCAN single point with Bader charges (20 atoms, 400 k-points, spin-polarised): 2.5 min on 16 vCPUs (Intel Xeon)."]}}